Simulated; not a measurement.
{"formula": "La4FeZn", "space_group": "C2/c", "property": "orbital make-up of the electronic states", "method": {"name": "r²SCAN, with Löwdin's projections of the states", "program": "our DFT code", "known_error": "In our tests on 61 crystals, our DFT code and VASP agreed within 0.05 eV on a centre and 1 point on a share nine times in ten, but another choice of orbitals often changes a share by 10 to 60% of itself, and typically moves a centre by 0.1 eV, or by 0.3 for an early metal's d and 0.7 for a metal's p."}, "notes": ["Our DFT code projects the states on free atoms' orbitals, made orthogonal by Löwdin's method, and our own script averages over energy, so counts and shares are approximate.", "A shell's centre is the mean energy of the middle 80% of its filled states, over all its element's atoms, and its marks are the means around their 10% and 90% points. Its count includes its share of the bonds, so a formally empty shell has one too.", "In our tests against measurement (in arXiv:1505.05245 and arXiv:2007.11150), r²SCAN put the d states of Zn and Cd 1.6 to 3.2 eV too high.", "Energies are from the Fermi level, and states are counted down to −12 eV, or −17 for La 5d and Zn 3d. A shell may have gaps between its marks, so its centre is a mean and needn't be a level. Weight in a distant band can pull a mark far out, and the centre too.", "Densities of states are of both spins, and are converged to about 5%, except beside narrow peaks and in dips. Those at the Fermi level are averaged over about 0.1 eV, so beside a steep edge they take in its tail.", "The rest of the states lies in shells that aren't named, such as most elements' outer s, or in no orbital, as between the atoms. Most metals' empty p shells aren't projected on, so their neighbours' counts and shares take in part of that weight.", "The d shell of La is wide enough to take in part of the neighbours' states, so its weight in the filled states and at the Fermi level can be too high.", "The f shell of La is empty in the free atom, so its count is mixed in from other states, and its weight in the filled states and at the Fermi level depends much on the projection.", "The remaining notes are on the crystal's structure and ground state.", "r²SCAN puts the magnetic metals Cr, Fe and Co too low in energy beside many of their compounds, so one that has been made can seem unstable, most of all where that element is among its competing phases.", "r²SCAN can give a metal moments that are too large, or that the real one lacks, and can choose the wrong order."], "values": {"filled_shells": {"La 5d": {"electrons_per_atom": 2.4, "centre_eV": -1.25, "lower_mark_eV": -3.3, "upper_mark_eV": -0.3}, "La 4f": {"electrons_per_atom": 0.1, "centre_eV": -0.93, "lower_mark_eV": -2.7, "upper_mark_eV": -0.2}, "Fe 3d": {"electrons_per_atom": 6.7, "centre_eV": -2.2, "lower_mark_eV": -2.9, "upper_mark_eV": -0.6}, "Zn 3d": {"electrons_per_atom": 9.9, "centre_eV": -7.12, "lower_mark_eV": -7.2, "upper_mark_eV": -7.1}}, "states_at_the_fermi_level_per_eV_per_atom": 0.95, "mean_states_per_eV_per_atom_in_ranges_from_the_fermi_level": {"−1.5 to 0 eV": 1.19, "−0.3 to 0 eV": 0.96, "0 to 0.3 eV": 1.05, "0 to 1.5 eV": 1.32}, "shares_at_the_fermi_level_percent": {"La 5d": 61, "Fe 3d": 14, "La 4f": 7, "the rest": 18}, "states_at_the_fermi_level_per_eV_per_atom_of_its_element": {"La 5d": 0.87, "La 4f": 0.099, "Fe 3d": 0.78, "Zn 3d": 0.011}}, "structure": {"cell": {"a": 8.748, "b": 13.032, "c": 6.536, "beta": 105.96}, "sites": [["La", "8f", 0.1064, 0.1705, 0.0387], ["La", "8f", 0.2066, 0.4199, 0.4123], ["Fe", "4e", 0, 0.9996, 0.25], ["Zn", "4e", 0, 0.6266, 0.25]], "relaxed_in": "r²SCAN", "starting_structure": "a calculated one from the Alexandria database"}, "ground_state": {"method": "r²SCAN", "program": "our DFT code", "energy_above_hull_meV_per_atom": 111, "magnetic_order": "ferromagnetic"}, "notes_on_the_results": {"notes": ["Within 1.5 eV of the Fermi level the density of states, per eV and atom and averaged over about 0.1 eV, is highest (1.72) at the upper end of that range. Within 1.5 eV of the Fermi level it is lowest (0.95) at +0.05 eV."]}, "run_times": {"this_property": ["Our DFT code, r²SCAN single point with density of states (12 atoms, 150 k-points, 1,100-point k-mesh for the density of states, spin-polarised): 2.9 min on 16 vCPUs (AMD EPYC)."]}}